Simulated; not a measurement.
{"film": "MoSi2", "face": "tetragonal MoSi₂(112)", "precursor": "MoBr4", "co_reactants": ["SiH3N(CH3)2"], "about": "A calculated cycle of thermal atomic layer deposition (ALD), in growth on one face of the film itself, so it says nothing of nucleation on another material. Its values are calculated, and use a measurement only where they say so. The precursor and the process may never have been tried, and volatility wasn't calculated. * marks an adsorbed species, (g) a gas and (s) a solid. Formulas show which atoms are joined, and no multiple bonds.", "caveat": "In rev-vdW-DF2's tests of this slab with Cl, CO and an adatom, a finer k-mesh than the energies' moved an energy of adsorption by up to 0.02 eV (1.8%), a wider cell (where the site was the same) by 0.03 eV (2.3%), and more held layers by 0.09 eV (7.4%), where the percentages are of those energies' mean size. Its outer atoms shift off their symmetric places, in patterns that lie within 0.02 eV a cell of one another. The film is taken to be this form of the crystal, though it may grow in another, or be amorphous.", "series": ["Thermal ALD on tetragonal MoSi₂(112) with SiH3N(CH3)2, in which the metal's precursor changes", "Thermal ALD on tetragonal MoSi₂(112) from MoBr4, in which the co-reactant changes", "Thermal ALD from MoBr4 and SiH3N(CH3)2, in which the film or its face changes"], "conditions": "MoBr4 at 10 Pa for 2 s, then SiH3N(CH3)2 at 100 Pa for 10 s, each followed by 5 s in vacuum.", "method": {"slab": "The slab was cut from the crystal at rev-vdW-DF2's lattice (a = 3.215, c = 7.867 Å), and is 8.3 Å thick, with its lowest 57% of atoms held and Si outermost. In rev-vdW-DF2 it had the lowest surface energy of 19 endings of 9 low-index faces that aren't polar, each in its smallest cell, at chemical potentials midway between those of the film's equilibria with its two neighbouring solids.", "dft": "Plane-wave PAW DFT in our DFT code. Each adsorbed fragment and each step was calculated alone on a slab about 11 to 14 Å wide. Learned potentials proposed poses and paths, and rev-vdW-DF2 gave the structures and the adsorbates' harmonic vibrations. r²SCAN+rVV10, optB88-vdW and RPBE are single points on those. optB88-vdW is close kin to rev-vdW-DF2, so their agreement shows little. RPBE has no dispersion, and can leave a molecule unbound on those structures, which acts as a false barrier to its landing, so its kinetics means little for bulky precursors.", "network": "The steps were listed by rule: the loss of each ligand, the scissions of small fragments, chosen transfers of H and of ligands, and the ways to volatile products. A step outside that list may be faster. A metal complex or silane that any of our cycles doses is taken only in the pose in which it lands, even where a step makes it on the face. Some have a form that is lower by 0.2 to about 2 eV, so such a step can be far too slow. A larger ligand breaks down only by the one or two routes that a rough search with the learned potential PET-MAD found easiest, and takes H in one order. That choice matters: for one Ru precursor, adding other cycles' carbon fragments cut the growth 7 to 600 times, and the precursor's own deposition thousands of times.", "rates": "Harmonic transition-state theory, on the adsorbates' own modes less a saddle's lowest, with those under 50 cm⁻¹ raised to that, and ideal gases with their full entropy. There's no tunnelling, and equivalent paths count once. Diffusion and a molecule's landing in its adsorbed state are assumed to have no barrier. An atom joins or leaves a solid, with no barrier, as a bare adatom. On a flat face a lone one usually lies well above the solid, so the last ligand may leave more easily at a real step or island. A metal atom can also do so with one of the face's O, as at a kink, and in a further run with one halogen. Either can give etching, which may or may not be real. Where DFT's layers of a compound film's own elements, or of Al or Zn, gather into islands, atoms also pass straight between those and the solids, which can speed etching as well as growth, though a step's values are a lone adatom's. Other atoms first have to leave theirs.", "simulation": "Our own mean-field rate equations, with 15 sites a nm² and nothing fitted to measurements, ran from the clean face for up to 100 cycles. Residues can go on building up for thousands, so even a growth that isn't marked as still changing may later fall, or stop. By-products never return, one with a metal, Si or B but no C or H leaves no faster than its vapour pressure in that functional allows (where it isn't also a reactant, and the calculated solids and 100 Pa of O2 can make it up; RPBE's is often many powers of ten above the others', and can give false etching), and the face keeps its structure. In a cycle, residues stay on top and block the face, and a solid that their chemical potentials favour is only noted. The precursor was also run by itself, on the steps that all its cycles on this face share, and once more with its metal's carbides, nitrides, oxides and phosphides free to grow and one atomic layer of the film within reach. Any carbon of its own can also become graphite, with no barrier, in a third such run, and in no other. In those three its own O, and its N except on a nitride, are crowded as its other fragments are. No other solid has a surface of its own, so the model can miss the growth of an oxide that ends a real window. The cycles ended sooner only where they repeated exactly, or were very slow to integrate. Any others are marked as still changing if their deposit varied by over 5% plus 0.005 atoms a nm² in the last 30, unless they swing. A swing's mean can depend on the time steps. The metal and each calculated compound of the film's two elements can grow, with no barrier to nucleation or to mixing, though a bare metal atom reaches a compound only through its pure solid, and one atomic layer of the earlier film can react in each cycle, or in the whole of a reactant's run by itself. Many windows rest on that depth. Si or B that nothing takes up stays adsorbed, so its dose limits itself by assumption. Bare foreign adatoms that are under 1e-20 a site name no solid, unless the face also holds islands of them, or bare carbon chains.", "crowding": "A fragment's binding weakens as in DFT's layers of it, or of one with the same two or more atoms other than H, and steeply beyond the densest, which a small cell can make too sharp for a large ligand. Any other, and NH3, is raised by the layer's spreading pressure times its van der Waals footprint, and if it's volatile by at most its binding. Any attraction in DFT's layers is left out, unless single atoms gather into islands. A gas with a calculated vapour pressure counts as volatile above 1e-4 Pa, a sharp switch that can itself start or stop the growth. Only this cycle's own layers lend their curves, so another cycle on this face may crowd the same fragment differently. A molecule that may lie on top of the layer takes almost no room, so one that evaporates slowly can pile up past a layer. A metal complex's saddle is raised as its reactants are, and any other by the mean of its two sides. There are no hydrogen bonds between unlike species, so NH3 and H2O are hindered too much. In 5678 of our rev-vdW-DF2 calculations of a fragment or a saddle in a layer of another, made after this rule was chosen, the mean rise was 0.52 eV, and 0.80 eV by this rule, whose mean error was 0.50 eV (77% of the rises' mean size). 40% of those layers were of O, CO, Cl or F, and 75% on pure metals. A full layer can jam, since a step's products need their whole size in it, which can give a false lack of growth. Growth can be very sensitive to those sizes: making one residue 7% smaller cut one cycle's a hundredfold, and giving fragments that differ only in H their own sizes, in place of one, moved some onsets by over 200 K, in several functionals alike. The model also assumes that H crowds only H, that bare metal atoms crowd only each other, that a co-reactant's own O, N, halogen, Si, B, Al or Zn species crowd only each other (but for O beside a halide or oxide precursor), and that all the rest crowd each other. In DFT's layers those groups do crowd each other. The assumption stands in for a real layer's defects and for reactions on top of it, so the groups' amounts can add up to more than a real face holds. One further run has a single group. Where a layer was calculated in two cells, and its lone fragment binds more strongly in the wider one than in the narrower, that gain is left out, as is any smaller repulsion."}, "checks_against_measurements": ["This model missed our pass mark against published processes (70% of each outcome right, and temperatures within 50 K, better than guessing their median and 75% in order). So did an earlier version, whose cases guided its changes. It ran at its own doses, on flat faces, and is fitted to no case, but wasn't built blind to any. Growth counted, self-limited or not, at any temperature that the paper tried, unless one foreign solid stayed favoured. The figures are rev-vdW-DF2's. Its new cases are too few for a pass. Of 6 processes that grew the metal, it grew it in 3, but all of those are just old cases with one more dose. In 6 that grew an oxide or a nitride, it grew no metal, but nothing else either. For 7 precursors, its temperatures of decomposition were a mean 219 K from the published ones (42% of the absolute temperature; +162 K with its sign), or 120 K (23%; +40 K) if their carbon can become graphite, against 85 K for guessing their median. Many of the published ones are only upper bounds, and one is disputed. On the old cases, which are no test of the changes, it grew the metal in 19 of the 24 that did (RPBE in 4, and rev-vdW-DF2 in 2 if every adsorbate crowds every other), and wrongly in 3 of the 11 that didn't. It was off by 78 K (16%; +58 K) in 18 lowest reported temperatures of growth, against 47 K for guessing, and by 267 K (50%; +255 K) in 8 of decomposition, or 126 K (24%; +37 K) with graphite, against 86 K. Temperatures outside 50 to 650 °C count as those ends, and without graphite 9 of the 15 precursors didn't decompose below 650 °C. Most of the processes that grew the metal burn the ligands of Ru, Rh or Ir, and none confirms the model's growth from a chloride, or of a silicide or an aluminide.", "Against the tabulated enthalpies of 26 whole reactions of 12 precursors (halides, carbonyls and RuO₄), for each molecule of precursor, the mean absolute error was 1.57 eV (47% of the mean size) in rev-vdW-DF2, 1.59 (47%) in r²SCAN+rVV10, 1.94 (57%) in optB88-vdW and 1.76 (52%) in RPBE. Every one was too far uphill in every method, so the methods' spread doesn't show this error. VASP repeated three of them in all but RPBE, and was a further 0.05 to 0.36 eV uphill (2% to 13% of the error). In rev-vdW-DF2, 93 differences between them of over 0.3 eV (5.1 on average) were 15% off, and 95% had the right sign. So rev-vdW-DF2 missed our pass mark (0.5 eV and 15%). For 3 that burn two precursors' ligands, the mean absolute error was 5.53 eV (8.9% of the mean size) in rev-vdW-DF2, 4.46 (7.1%) in r²SCAN+rVV10, 5.67 (9.1%) in optB88-vdW and 4.88 (7.8%) in RPBE. So rev-vdW-DF2 missed our pass mark (the same).", "Against 15 barriers of small molecules on Ru, Rh, Ir and NiAl, derived from measurements (three are those of functionals that match molecular beams, one of them RPBE), the mean absolute error was 0.41 eV (46% of the mean size) in rev-vdW-DF2, 0.50 (55%) in r²SCAN+rVV10, 0.35 (39%) in optB88-vdW and 0.16 (18%) in RPBE. On average rev-vdW-DF2 put the 7 from the gas 0.56 eV (77%) too low, the 5 splittings on the surface 0.29 eV (31%) too low and the 3 recombinations 0.28 eV (22%) too high. In rev-vdW-DF2, 29 differences between them of over 0.2 eV (0.87 on average) were 58% off, and 86% had the right sign. So rev-vdW-DF2 missed our pass mark (0.2 eV and 25%, with differences under 50% off and 85% right in sign). RPBE met it. Trends between faces are barely tested. No measured case had a halogen, a precursor or a large ligand, or was on Mo or a silicide.", "Against 9 binding energies of H, O and small molecules on Ru, Rh and Ir, derived from measurements, the mean absolute error was 0.33 eV (29% of the mean size) in rev-vdW-DF2, 0.49 (43%) in r²SCAN+rVV10, 0.33 (29%) in optB88-vdW and 0.29 (25%) in RPBE. In rev-vdW-DF2, all of them were too strong. RPBE's error is mostly that of NH₃ and two alkanes, which it binds too weakly or not at all. In rev-vdW-DF2, 7 differences between them of over 0.2 eV (0.61 on average) were 25% off, and 100% had the right sign. So rev-vdW-DF2 missed our pass mark (0.2 eV and 25%, with differences under 50% off and 85% right in sign). Trends between faces are barely tested. No measured case had a halogen, a precursor or a large ligand, or was on Mo or a compound."], "this_network": {"fragments": 71, "steps": {"with a saddle": 110, "with no saddle on their lowest proposed path": 1, "with an estimated top": 4}, "layers": 16}, "how_steps_are_given": "Each functional's list is the reaction energy and the barrier (electronic, in eV), and log10 of the rate constant per second at 200, 300 and 400 °C. All are for the bare face, and count from reactants that lie apart, so crowding changes them. A rate is the constant times each reactant's coverage, and a landing's is for one site at its dose's pressure. The bonds and the prefactor are rev-vdW-DF2's, and the prefactor goes with the electronic barrier at 300 °C. The lists of fastest steps rank only scissions, chosen transfers and desorption, and not additions or most other reverse steps, which may be faster.", "cycle": {"simulation": "rev-vdW-DF2's at 300 °C", "outcome": "self-limited growth; a dose converts or removes nearly all of the main solid within reach, so the amounts may depend on that assumed depth", "its last cycle's balance for each Mo atom, to two figures, without traces but with side reactions, which an endless supply of gas can make huge": "MoBr4(g) + 3.6 SiH3N(CH3)2(g) → MoSi2(s) + 0.18 SiBr4(g) + 1.1 HN(CH3)2(g) + 2.4 CH3NCH2(g) + 1.4 SiBr2(g) + 5.7 H2(g) + 0.51 HBr(g)", "route": "One closed route along that cycle's net flows, for one unit of MoSi2. Others run beside it, so its net reaction needn't be the balance.", "net": {"reaction": "MoBr4(g) + 4 SiH3N(CH3)2(g) → MoSi2(s) + 4 HN(CH3)2(g) + 2 SiBr2(g) + 4 H2(g)", "electronic energy, and free energy at 200, 300 and 400 °C with each gas at 1 bar, in eV": {"rev-vdW-DF2": [-0.35, -3.11, -3.69, -4.26], "r²SCAN+rVV10": [0.53, -2.23, -2.8, -3.38], "optB88-vdW": [0.46, -2.3, -2.88, -3.45], "RPBE": [-3.14, -3.71, -4.29]}, "by_other_methods": {"about": "Enthalpy at 298 K, partly from measurement. The gases and the solid's free atoms are in each method, in Gaussians, with rev-vdW-DF2's vibrations. The atoms condense by their elements' measured enthalpies of sublimation (CRC Handbook, 2000), and a compound forms from its elements in rev-vdW-DF2. It has no spin–orbit coupling, whose lowering of a heavy atom would put deposition further downhill. No rate or simulation uses it. Against the tabulated enthalpies of 12 reductions of gaseous halides and oxides by H₂, the mean absolute error was 0.46 eV (20% of the mean size) in ωB97M-V, 0.55 (23%) in ωB97M(2) and 0.35 (15%) in CCSD(T). So ωB97M-V missed our pass mark (0.5 eV and 15%). On the 26 reactions by which the slabs' methods were checked, the mean absolute error was 0.72 eV (21% of the mean size) in ωB97M-V, 0.85 (25%) in ωB97M(2) and 0.32 (9.4%) in CCSD(T). On the 3 that burn ligands, the mean absolute error was 1.68 eV (2.7% of the mean size) in ωB97M-V, 1.68 (2.7%) in ωB97M(2) and 0.32 (2.1%) in CCSD(T) (on the 1 that gave a value). No scored case had Rh or Ir.", "enthalpy_at_25_°C_eV": {"CCSD(T)": -0.77, "ωB97M-V": -0.85, "ωB97M(2)": -0.37}}}, "doses": [{"dose": "MoBr4", "sum": "MoBr4(g) + 7/3 Si* → 1/3 Mo3Si(s) + 2 SiBr2(g)", "steps": [{"step": "MoBr4(g) → MoBr4*", "rev-vdW-DF2": [-2.99, 0.0, 3.6, 3.6, 3.5], "r²SCAN+rVV10": [-3.01, 0.0, 3.6, 3.6, 3.5], "optB88-vdW": [-2.96, 0.0, 3.6, 3.6, 3.5], "RPBE": [-1.37, 0.0, 3.6, 3.6, 3.5]}, {"step": "MoBr4* → MoBr3* + Br*, with no saddle by assumption", "note": "Many starts of MoBr4* fell apart as they relaxed on the learned potential PET-MAD, so the simulation lets it split and rejoin with no saddle, beside any path that has one. DFT didn't test that.", "reaction_energy_eV": {"rev-vdW-DF2": -2.04, "r²SCAN+rVV10": -2.07, "optB88-vdW": -1.9, "RPBE": -2.21}}, {"step": "MoBr3* → MoBr2* + Br*", "rev-vdW-DF2": [-0.36, 0.08, 11.5, 11.6, 11.7], "r²SCAN+rVV10": [-0.48, 0.08, 11.5, 11.6, 11.7], "optB88-vdW": [0.07, 11.5, 11.6, 11.7], "RPBE": [-0.57, 0.06, 11.6, 11.8, 11.8], "bonds_at_the_saddle": "Mo–Br 2.92 Å", "log10_prefactor": 12.3}, {"step": "MoBr2* → MoBr* + Br*", "rev-vdW-DF2": [-0.04, 0.53, 7.0, 8.0, 8.7], "r²SCAN+rVV10": [0.02, 0.64, 5.8, 7.0, 7.8], "optB88-vdW": [-0.09, 0.51, 7.2, 8.2, 8.8], "RPBE": [-0.21, 0.52, 7.1, 8.0, 8.7], "bonds_at_the_saddle": "Mo–Br 3.16 Å", "log10_prefactor": 12.6}, {"step": "MoBr* → Mo* + Br*", "rev-vdW-DF2": [0.69, 0.91, 2.7, 4.4, 5.6], "r²SCAN+rVV10": [0.7, 1.0, 1.8, 3.6, 4.9], "optB88-vdW": [0.69, 0.92, 2.7, 4.4, 5.6], "RPBE": [0.68, 0.97, 2.1, 3.9, 5.2], "bonds_at_the_saddle": "Mo–Br 3.28 Å", "log10_prefactor": 12.4}, {"step": "Mo* → Mo(s)", "reaction_energy_eV": {"rev-vdW-DF2": -0.7, "r²SCAN+rVV10": -0.64, "optB88-vdW": -0.71, "RPBE": -0.48}}, {"step": "1/2 Mo(s) + Si* → 1/2 MoSi2(s)", "times": "2", "reaction_energy_eV": {"rev-vdW-DF2": -0.72, "r²SCAN+rVV10": -0.85, "optB88-vdW": -0.66, "RPBE": -0.72}}, {"step": "5/7 MoSi2(s) → 1/7 Mo5Si3(s) + Si*", "times": "7/5", "reaction_energy_eV": {"rev-vdW-DF2": 0.59, "r²SCAN+rVV10": 0.69, "optB88-vdW": 0.53, "RPBE": 0.58}}, {"step": "3/4 Mo5Si3(s) → 5/4 Mo3Si(s) + Si*", "times": "4/15", "reaction_energy_eV": {"rev-vdW-DF2": 0.75, "r²SCAN+rVV10": 0.87, "optB88-vdW": 0.73, "RPBE": 0.77}}, {"step": "Br* + Si* → SiBr*", "times": "2", "rev-vdW-DF2": [0.58, 0.79, 3.5, 5.0, 6.0], "r²SCAN+rVV10": [0.55, 0.84, 3.0, 4.6, 5.7], "optB88-vdW": [0.6, 0.75, 4.0, 5.4, 6.4], "RPBE": [0.61, 0.86, 2.8, 4.4, 5.5], "bonds_at_the_saddle": "Si–Br 2.42 Å", "log10_prefactor": 11.9}, {"step": "SiBr* + Br* → SiBr2*", "times": "2", "rev-vdW-DF2": [0.3, 0.46, 7.1, 8.0, 8.6], "r²SCAN+rVV10": [0.35, 0.57, 5.9, 7.0, 7.7], "optB88-vdW": [0.22, 0.4, 7.7, 8.4, 9.0], "RPBE": [0.43, 0.6, 5.5, 6.7, 7.5], "bonds_at_the_saddle": "Br–Si 2.45 Å", "log10_prefactor": 12.0}, {"step": "SiBr2* → SiBr2(g)", "times": "2", "rev-vdW-DF2": [2.22, 2.22, -5.4, -1.5, 1.2], "r²SCAN+rVV10": [2.57, 2.57, -9.2, -4.7, -1.5], "optB88-vdW": [2.19, 2.19, -5.2, -1.3, 1.4], "RPBE": [1.41, 1.41, 3.1, 5.5, 7.2], "log10_prefactor": 18.0}]}, {"dose": "SiH3N(CH3)2", "sum": "1/3 Mo3Si(s) + 4 SiH3N(CH3)2(g) → MoSi2(s) + 4 HN(CH3)2(g) + 4 H2(g) + 7/3 Si*", "steps": [{"step": "SiH3N(CH3)2(g) → SiH3N(CH3)2*", "times": "4", "rev-vdW-DF2": [-1.28, 0.0, 5.0, 4.9, 4.9], "r²SCAN+rVV10": [-1.38, 0.0, 5.0, 4.9, 4.9], "optB88-vdW": [-1.3, 0.0, 5.0, 4.9, 4.9], "RPBE": [-0.22, 0.0, 1.4, 1.3, 1.2]}, {"step": "SiH3N(CH3)2* → SiH2N(CH3)2* + H*", "times": "4", "rev-vdW-DF2": [-0.98, 0.41, 8.1, 8.7, 9.2], "r²SCAN+rVV10": [-1.13, 0.48, 7.4, 8.1, 8.6], "optB88-vdW": [-0.9, 0.47, 7.5, 8.2, 8.7], "RPBE": [0.45, 7.7, 8.4, 8.9], "bonds_at_the_saddle": "Si–H 1.68 Å", "log10_prefactor": 12.3}, {"step": "SiH2N(CH3)2* → SiHN(CH3)2* + H*", "times": "4", "rev-vdW-DF2": [-0.1, 0.7, 6.5, 7.7, 8.5], "r²SCAN+rVV10": [-0.17, 0.75, 5.9, 7.2, 8.1], "optB88-vdW": [-0.02, 0.75, 6.0, 7.2, 8.2], "RPBE": [-0.2, 0.62, 7.3, 8.4, 9.1], "bonds_at_the_saddle": "Si–H 1.75 Å", "log10_prefactor": 13.8}, {"step": "SiHN(CH3)2* → N(CH3)2* + SiH*", "times": "4", "rev-vdW-DF2": [0.02, 0.07, 12.4, 12.5, 12.6], "r²SCAN+rVV10": [0.0, 0.1, 12.1, 12.3, 12.4], "optB88-vdW": [-0.02, 0.06, 12.5, 12.6, 12.7], "RPBE": [-0.21, 0.0, 13.0, 13.1, 13.1], "bonds_at_the_saddle": "N–Si 2.47 Å", "log10_prefactor": 13.2}, {"step": "SiH* → Si* + H*", "times": "4", "rev-vdW-DF2": [-0.4, 0.44, 8.8, 9.6, 10.1], "r²SCAN+rVV10": [-0.34, 0.53, 7.9, 8.8, 9.5], "optB88-vdW": [-0.42, 0.46, 8.6, 9.4, 10.0], "RPBE": [-0.44, 0.44, 8.8, 9.6, 10.1], "bonds_at_the_saddle": "Si–H 1.57 Å", "log10_prefactor": 13.4}, {"step": "N(CH3)2* + H* → HN(CH3)2*", "times": "4", "rev-vdW-DF2": [0.37, 1.35, -1.5, 1.0, 2.7], "r²SCAN+rVV10": [1.47, -2.7, -0.1, 1.8], "optB88-vdW": [0.45, 1.44, -2.4, 0.2, 2.0], "RPBE": [0.46, 1.5, -3.0, -0.3, 1.6], "bonds_at_the_saddle": "N–H 1.53 Å", "log10_prefactor": 12.9}, {"step": "HN(CH3)2* → HN(CH3)2(g)", "times": "4", "rev-vdW-DF2": [1.41, 1.41, 3.0, 5.3, 7.0], "r²SCAN+rVV10": [1.57, 1.57, 1.3, 4.0, 5.8], "optB88-vdW": [1.43, 1.43, 2.8, 5.2, 6.9], "RPBE": [0.68, 0.68, 10.8, 11.8, 12.5], "log10_prefactor": 17.8}, {"step": "5/4 Mo3Si(s) + Si* → 3/4 Mo5Si3(s)", "times": "4/15", "reaction_energy_eV": {"rev-vdW-DF2": -0.75, "r²SCAN+rVV10": -0.87, "optB88-vdW": -0.73, "RPBE": -0.77}}, {"step": "1/7 Mo5Si3(s) + Si* → 5/7 MoSi2(s)", "times": "7/5", "reaction_energy_eV": {"rev-vdW-DF2": -0.59, "r²SCAN+rVV10": -0.69, "optB88-vdW": -0.53, "RPBE": -0.58}}, {"step": "2 H* → H2*", "times": "4", "rev-vdW-DF2": [0.98, 1.68, -3.9, -0.9, 1.2], "r²SCAN+rVV10": [1.19, 1.86, -5.8, -2.5, -0.1], "optB88-vdW": [1.0, 1.76, -4.7, -1.6, 0.6], "RPBE": [0.97, 1.75, -4.6, -1.5, 0.7], "bonds_at_the_saddle": "H–H 0.95 Å", "log10_prefactor": 13.8}, {"step": "H2* → H2(g)", "times": "4", "rev-vdW-DF2": [0.06, 0.06, 11.5, 11.4, 11.4], "r²SCAN+rVV10": [0.06, 0.06, 11.5, 11.5, 11.4], "optB88-vdW": [0.08, 0.08, 11.3, 11.3, 11.2], "RPBE": [-0.02, 0.0, 12.3, 12.1, 12.0], "log10_prefactor": 12.0}]}]}, "competing_reactions": {"fastest_steps_of_each_reactant_and_ligand": {"MoBr4*": [{"step": "MoBr4* → MoBr3* + Br*", "rev-vdW-DF2": [-2.04, 0.05, 12.0, 12.1, 12.2], "r²SCAN+rVV10": [-2.07, 0.04, 12.2, 12.2, 12.3], "optB88-vdW": [-1.9, 0.04, 12.1, 12.2, 12.3], "RPBE": [-2.21, 0.0, 13.0, 12.9, 12.8], "bonds_at_the_saddle": "Mo–Br 3.20 Å", "log10_prefactor": 12.6}, {"step": "MoBr4* + SiH3* → MoBr3* + SiH3Br*", "note": "Its top isn't a converged saddle, but is held where a learned potential's was.", "rev-vdW-DF2": [-0.82, 7.2, 7.9, 8.3], "r²SCAN+rVV10": [-0.73, 0.32, 7.8, 8.4, 8.8], "optB88-vdW": [-0.69, 0.47, 6.2, 7.0, 7.6], "RPBE": [0.52, 5.7, 6.6, 7.2], "log10_prefactor": 11.2}, {"step": "MoBr4* + Si* → MoBr3* + SiBr*", "rev-vdW-DF2": [-1.46, 2.3, 4.1, 5.3], "r²SCAN+rVV10": [-1.52, 1.28, -1.2, 1.2, 2.8], "optB88-vdW": [-1.3, 0.88, 3.0, 4.7, 5.8], "RPBE": [-1.6, 1.01, 1.6, 3.5, 4.8], "bonds_at_the_saddle": "Mo–Br 3.08 Å, Br–Si 2.42 Å", "log10_prefactor": 12.4}, {"step": "MoBr4* → MoBr4(g)", "rev-vdW-DF2": [2.99, 2.99, -13.0, -7.7, -3.9], "r²SCAN+rVV10": [3.01, 3.01, -13.3, -7.9, -4.1], "optB88-vdW": [2.96, 2.96, -12.8, -7.5, -3.8], "RPBE": [1.37, 1.37, 4.2, 6.6, 8.2], "log10_prefactor": 18.6}], "SiH3N(CH3)2*": [{"step": "SiH3N(CH3)2* → N(CH3)2* + SiH3*", "rev-vdW-DF2": [-0.49, 0.44, 8.1, 8.9, 9.4], "r²SCAN+rVV10": [-0.54, 0.5, 7.5, 8.3, 8.9], "optB88-vdW": [-0.54, 0.47, 7.8, 8.6, 9.1], "RPBE": [-0.9, 0.41, 8.4, 9.1, 9.6], "bonds_at_the_saddle": "N–Si 2.39 Å", "log10_prefactor": 12.8}, {"step": "SiH3N(CH3)2* → SiH2N(CH3)2* + H*", "values": "as above"}, {"step": "SiH3N(CH3)2* → SiH3N(CH3)2(g)", "rev-vdW-DF2": [1.28, 1.28, 5.3, 7.4, 8.9], "r²SCAN+rVV10": [1.38, 1.38, 4.2, 6.6, 8.2], "optB88-vdW": [1.3, 1.3, 5.0, 7.2, 8.7], "RPBE": [0.22, 0.22, 13.0, 13.1, 13.1], "log10_prefactor": 18.7}]}, "the_precursor_alone": {"about": "One dose and purge of the precursor on the clean face at 400 °C, in rev-vdW-DF2's simulation.", "gases_given_off_less_taken_up_per_nm2": {"MoBr4(g)": -9.0, "SiBr4(g)": 5.1, "SiBr2(g)": 4.1, "MoBr3(g)": 0.0091, "Br(g)": 0.008}, "left_on_each_nm2": {"MoBr2*": 2.0, "MoBr3*": 1.1, "MoBr*": 0.23, "Br*": 0.063}, "one_of_its_routes": "3/20 MoSi2(s) + MoBr4(g) → 1/20 Mo3Si(s) + MoBr3* + 1/4 SiBr4(g)", "steps": [{"step": "MoBr4(g) → MoBr4*", "values": "as above"}, {"step": "MoBr4* → MoBr3* + Br*, with no saddle by assumption", "values": "as above"}, {"step": "5/7 MoSi2(s) → 1/7 Mo5Si3(s) + Si*", "times": "0.21", "values": "as above"}, {"step": "3/4 Mo5Si3(s) → 5/4 Mo3Si(s) + Si*", "times": "0.04", "values": "as above"}, {"step": "Br* + Si* → SiBr*", "times": "1/4", "values": "as above"}, {"step": "SiBr* + Br* → SiBr2*", "times": "1/4", "values": "as above"}, {"step": "SiBr2* + Br* → SiBr3*", "times": "1/4", "rev-vdW-DF2": [0.42, 0.52, 6.4, 7.4, 8.1], "r²SCAN+rVV10": [0.46, 0.63, 5.3, 6.4, 7.3], "optB88-vdW": [0.36, 0.58, 5.8, 6.9, 7.6], "RPBE": [0.25, 0.7, 4.5, 5.8, 6.7], "bonds_at_the_saddle": "Br–Si 2.42 Å", "log10_prefactor": 11.9}, {"step": "SiBr3* + Br* → SiBr4*", "times": "1/4", "rev-vdW-DF2": [1.61, 1.98, -7.9, -4.2, -1.6], "r²SCAN+rVV10": [1.72, 2.33, -11.6, -7.3, -4.2], "optB88-vdW": [1.63, 2.0, -8.0, -4.3, -1.7], "RPBE": [1.53, 2.05, -8.6, -4.8, -2.2], "bonds_at_the_saddle": "Si–Br 2.29 Å", "log10_prefactor": 13.2}, {"step": "SiBr4* → SiBr4(g)", "times": "1/4", "rev-vdW-DF2": [0.54, 0.54, 11.5, 12.3, 12.8], "r²SCAN+rVV10": [0.56, 0.56, 11.3, 12.1, 12.7], "optB88-vdW": [0.65, 0.65, 10.3, 11.3, 12.0], "RPBE": [-0.26, 0.0, 13.0, 13.1, 13.1], "log10_prefactor": 17.0}]}, "by_thermodynamics": {"about": "Each reactant's most favourable overall reaction by itself or with the film, whatever its rate, among the calculated solids and this network's gases, by rev-vdW-DF2's free energy at 300 °C.", "MoBr4": {"reaction": "8/7 MoSi2(s) + MoBr4(g) → 3/7 Mo5Si3(s) + SiBr4(g)", "electronic energy, and free energy at 200, 300 and 400 °C with each gas at 1 bar, in eV": {"rev-vdW-DF2": [-1.67, -1.53, -1.5, -1.47], "r²SCAN+rVV10": [-1.45, -1.31, -1.28, -1.25], "optB88-vdW": [-1.63, -1.49, -1.46, -1.43], "RPBE": [-1.31, -1.17, -1.14, -1.11]}, "agreement": "The functionals agree on the sign at 300 °C, where they differ by up to 0.36 eV, or 27% of its mean size."}, "SiH3N(CH3)2": {"reaction": "SiH3N(CH3)2(g) → 1/4 Si3N4(s) + 1/4 SiC(s) + H2(g) + 7/4 CH4(g)", "electronic energy, and free energy at 200, 300 and 400 °C with each gas at 1 bar, in eV": {"rev-vdW-DF2": [-2.97, -3.84, -4.0, -4.16], "r²SCAN+rVV10": [-3.24, -4.11, -4.27, -4.43], "optB88-vdW": [-3.0, -3.87, -4.04, -4.19], "RPBE": [-2.63, -3.5, -3.66, -3.82]}, "agreement": "The functionals agree on the sign at 300 °C, where they differ by up to 0.61 eV, or 15% of its mean size."}}, "decomposition_in_the_gas": {"method": "Single points in Gaussian bases in our DFT code, on PBE0-D3(BJ) structures, for the single steps that a search with the learned potential OrbMol-v2 found likeliest. Saddles have transition-state theory's rates, and bonds that break without one a ceiling, from rejoining at every collision. The rates are for 10 Pa of the vapour in 100 Pa of N2, and are forward ones alone, so less is lost where the products rejoin. Surfaces, chains and routes of several steps aren't counted, and can be far faster. Against 5 measured rates of silanes' and aluminium alkyls' eliminations at high pressure, the rates were off by a mean factor of 18.1 in ωB97M-V, 19.8 in PBE0-D3(BJ) and 86.0 in r²SCAN-D4. As free-energy barriers, in ωB97M-V, 8 differences between them of over 0.2 eV (0.68 on average) were 29% off, and 100% had the right sign. So ωB97M-V missed our pass mark (tenfold, with differences under 50% off and 85% right in sign). No transition metal's rate was checked, nor the slowing at low pressure. These rates aren't in the simulation.", "MoBr4": {"fastest_at_400_°C": "MoBr4 → MoBr3 + Br", "log10 of a ceiling on the calculated channels' forward rate per second at 200, 300 and 400 °C": {"ωB97M-V": [-12.1, -7.7, -4.7], "PBE0-D3(BJ)": [-14.4, -9.6, -6.3], "r²SCAN-D4": [-16.7, -11.4, -7.8], "ωB97M(2)": [-14.8, -9.8, -6.5], "CCSD(T)": [-13.7, -9.0, -5.8]}}, "SiH3N(CH3)2": {"fastest_at_400_°C": "SiH3N(CH3)2 → SiHN(CH3)2 + H2", "log10 of the calculated channels' forward rate per second at 200, 300 and 400 °C": {"ωB97M-V": [-14.8, -9.8, -6.3], "PBE0-D3(BJ)": [-13.4, -8.7, -5.3], "r²SCAN-D4": [-12.9, -8.3, -4.9], "ωB97M(2)": [-15.8, -10.6, -7.0], "CCSD(T)": [-15.0, -10.0, -6.5]}}}}, "simulated_growth": {"about": "Simulated every 25 °C. Growth is the metal's atoms a nm² in the last cycle, and counts from 0.15. It's unlimited, as in chemical vapour deposition, if it's over 30 or if a dose of the precursor by itself still deposits over a quarter as much after 200 to 1,900 s of it, on the shared steps, which lack any traps or routes that this cycle's add. That deposit may then still be changing, by tenfold or more. What one reactant deposits otherwise is named at about that share, and etching is a net loss of the metal. Such rates assume an endless supply of gas. Self-limited growth needn't be saturated, since the cycle may clear the residues that stop a reactant by itself. A window is where growth is self-limited, the metal's share of the deposit is within 9 at.% of the film's, the precursor doesn't go on depositing with its residues, and no foreign solid is named. One is named only if it's favoured at the end of every dose (in unlimited growth, of the precursor's), among the elements and the incomplete set of compounds, nearly all binary, that were calculated. The face also has to hold over one atom a nm² of each of its foreign elements, even if only in whole ligands, so a solid may be favoured within a window too. Of several, the one that gains most for each of its atoms is named, though another may be more stable. Where the cycles swing, and no solid passes that test in all of them, one that passes it in over half of them is named. All four functionals put every checked deposition from a halide, a carbonyl or RuO4 too far uphill, by about half of its enthalpy's mean size, so a lack of growth, or etching, may be false even where they agree.", "doubt": "Any metal from the precursor by itself grows at this compound face's rates, though it would soon cover the face, so such growth may be false. MoBr3 leaves as fast as its vapour pressure in the model allows at 400 °C in r²SCAN+rVV10. That rate is an upper bound, and the pressure can be several powers of ten off, so any etching, onset or end of growth there is unsure. In rev-vdW-DF2 at 275 to 400 °C a dose converts or removes nearly all of the main solid in the one layer within reach, so with a deeper reach it might go on. Near or below the simulated amounts of Si*, DFT's layers rebuild the face or react, so their saturation is unsure, and a real face may go on reacting.", "rev-vdW-DF2": {"°C": [100, 150, 200, 250, 300, 350, 400], "Mo in a cycle": [0, 0.01, 0.63, 10, 13, 14, 16], "Si in a cycle": [0, 0.0075, 1.2, 20, 27, 28, 33], "Mo from the precursor alone": [0, 0, 0.009, 0, -0.025, 0, 0], "where_the_layer_swings_from_cycle_to_cycle_so_that_the_last_ones'_mean_is_given": "225 °C", "at_175_°C_where_the_cycles_give_no_growth": {"left_on_each_nm2": {"H*": 9.0, "MoBr3*": 2.6, "SiBr2N(CH3)2*": 2.3, "MoBr2*": 0.22}, "most_limiting_step": "Br* + H* → HBr*, in the dose and purge of SiH3N(CH3)2. Its barrier on the bare face is 1.83 eV. Made ten times faster both ways, it raises the growth a few cycles later from 0.081 to 0.22, the most of 17 tried that pile up no residue. Over the last 20 of 200 more cycles the mean growth is 0.22 with that haste, and 0.081 without."}}, "r²SCAN+rVV10": {"outcomes": {"50 to 225 °C": "no growth of MoSi2", "350 to 650 °C": "self-limited growth; a dose converts or removes nearly all of the main solid within reach, so the amounts may depend on that assumed depth"}, "°C": [100, 150, 200, 250, 300, 350, 400], "Mo in a cycle": [0, 0, 0.0088, 0.23, 7.0, 11, 11], "Si in a cycle": [0, 0, 0.018, 0.45, 14, 21, 22], "Mo from the precursor alone": [0, 0, 0, 0, 0, 0, 0], "at_225_°C_where_the_cycles_give_no_growth": {"left_on_each_nm2": {"H*": 5.8, "MoBr3*": 2.3, "SiBr2N(CH3)2*": 1.8, "SiBr3*": 0.71}, "most_limiting_step": "SiH3N(CH3)2* → SiH2N(CH3)2* + H*, in the dose and purge of SiH3N(CH3)2. Its barrier on the bare face is 0.48 eV. Made ten times faster both ways, it raises the growth a few cycles later from 0.043 to 0.12, the most of 16 tried that pile up no residue. Over the last 20 of 200 more cycles the mean growth is 0.12 with that haste, and 0.043 without."}}, "optB88-vdW": {"outcomes": {"50 to 150 °C": "no growth of MoSi2, with solid MoBr2 favoured", "175 °C": "no growth of MoSi2", "200 to 225 °C": "self-limited growth, off the film's composition", "250 to 650 °C": "self-limited growth; a dose converts or removes nearly all of the main solid within reach, so the amounts may depend on that assumed depth"}, "°C": [100, 150, 200, 250, 300, 350, 400], "Mo in a cycle": [0, 0.006, 0.32, 8.4, 13, 13, 18], "Si in a cycle": [0, 0, 0.21, 17, 25, 26, 36], "Mo from the precursor alone": [0, 0.018, 0.0087, -0.043, 0, 0, 0], "earlier_cycles_that_did_grow_where_the_last_doesn't,_if_ten_or_more": {"175 °C": 12}, "at_175_°C_where_the_cycles_give_no_growth": {"left_on_each_nm2": {"H*": 9.5, "MoBr3*": 2.6, "SiBr2N(CH3)2*": 2.2, "MoBr2*": 0.26}, "most_limiting_step": "Br* + H* → HBr*, in the dose and purge of SiH3N(CH3)2. Its barrier on the bare face is 1.87 eV. Made ten times faster both ways, it raises the growth a few cycles later from 0.047 to 0.12, the most of 16 tried that pile up no residue. Over the last 20 of 200 more cycles the mean growth is 0.12 with that haste, and 0.047 without."}}, "RPBE": {"outcomes": {"50 to 425 °C": "no growth of MoSi2", "450 to 550 °C": "etching", "575 °C": "no growth of MoSi2", "600 to 625 °C": "self-limited growth, off the film's composition", "650 °C": "unlimited growth, off the film's composition"}, "°C": [100, 150, 200, 250, 300, 350, 400], "Mo in a cycle": [0, 0.0097, 0, 0.007, 0.0075, -0.021, -0.1], "Si in a cycle": [-0.0069, -0.019, 0, 0, 0, -0.043, -0.2], "Mo from the precursor alone": [0.011, -0.011, 0, -0.013, -0.038, "etches all within reach", "etches all within reach"], "at_400_°C_where_the_cycles_give_no_growth": {"left_on_each_nm2": {"MoBr*": 5.0, "Br*": 0.14, "H*": 0.13}, "most_limiting_step": "SiH3N(CH3)2* → SiH2N(CH3)2* + H*, in the dose and purge of SiH3N(CH3)2. Its barrier on the bare face is 0.45 eV. Made ten times faster both ways, it raises the growth a few cycles later from -0.1 to 0.42, the most of 23 tried that pile up no residue. Over the last 20 of 200 more cycles the mean growth is 0.42 with that haste, and -0.1 without."}}, "rev-vdW-DF2, if every adsorbate crowds every other": {"50 to 150 °C": "no growth of MoSi2, with solid MoBr2 favoured", "175 to 325 °C": "no growth of MoSi2", "425 to 600 °C": "self-limited growth; a dose converts or removes nearly all of the main solid within reach, so the amounts may depend on that assumed depth", "625 to 650 °C": "unlimited growth; a dose converts or removes nearly all of the main solid within reach, so the amounts may depend on that assumed depth"}, "rev-vdW-DF2, if a metal atom can join or leave the film with one halogen, as at a kink": {"50 to 125 °C": "no growth of MoSi2, with solid MoBr2 favoured", "150 to 175 °C": "no growth of MoSi2", "250 to 625 °C": "self-limited growth; a dose converts or removes nearly all of the main solid within reach, so the amounts may depend on that assumed depth", "650 °C": "unlimited growth; a dose converts or removes nearly all of the main solid within reach, so the amounts may depend on that assumed depth"}}, "one_simulated_cycle": {"about": "Cycle 100 of rev-vdW-DF2's simulation at 300 °C, on each nm². Only the largest amounts are given.", "doses": [{"dose": "MoBr4", "gases_given_off_less_taken_up": {"SiBr2(g)": 16, "MoBr4(g)": -14, "SiBr4(g)": 2.4, "HBr(g)": 0.45, "SiHBr3(g)": 0.078, "H2(g)": 0.042}, "left_after_its_purge": {"SiBr3*": 2.6, "MoBr3*": 2.3, "MoBr2*": 0.68, "H*": 0.62}, "change_in_solids": {"MoSi2(s)": -5.0, "Mo3Si(s)": 4.9, "Mo5Si3(s)": 0.16}}, {"dose": "SiH3N(CH3)2", "gases_given_off_less_taken_up": {"H2(g)": 77, "SiH3N(CH3)2(g)": -48, "CH3NCH2(g)": 33, "HN(CH3)2(g)": 15, "HBr(g)": 6.3, "SiBr2(g)": 2.7, "MoBr4(g)": 0.2}, "left_after_its_purge": {"Si*": 16, "Br*": 3.2, "H*": 1.2}, "change_in_solids": {"MoSi2(s)": 18, "Mo3Si(s)": -4.9, "Mo5Si3(s)": -0.16}}]}, "simulated_window_up_to_400_°C": {"rev-vdW-DF2": "200 to 400 °C", "r²SCAN+rVV10": "250 to 400 °C", "optB88-vdW": "250 to 400 °C", "RPBE": "none", "agreement": "The functionals disagree on whether there is one.", "rev-vdW-DF2, if every adsorbate crowds every other": "350 to 400 °C", "rev-vdW-DF2, if a metal atom can join or leave the film with one halogen, as at a kink": "200 to 400 °C", "caveat": "Within rev-vdW-DF2's window, a long dose of the precursor by itself favours solid MoBr2. It might go on decomposing on that solid, which the model can't show, so a real window may end far lower.", "solids_within_a_cycle": "At 300 °C rev-vdW-DF2 favours solid MoBr2 after MoBr4, by 0.11 eV an atom. The model keeps such atoms on top, for another dose to remove, so a real film may be less pure, or that solid.", "self-limited growth, without the window's other conditions": {"rev-vdW-DF2": "200 to 400 °C", "r²SCAN+rVV10": "250 to 400 °C", "optB88-vdW": "200 to 400 °C", "RPBE": "none"}}}